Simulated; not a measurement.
{"formula": "Ba2YbNbO6", "space_group": "Fm-3m", "property": "infrared spectrum", "method": {"name": "r²SCAN, from the harmonic vibrations at Γ and the Born charges, with those charges from Berry phases, and with the electronic permittivity in HSE06", "program": "dft", "known_error": "In our tests of r²SCAN on 200 measured infrared and Raman lines of 41 crystals, half of the frequencies were within 1.6% and nine in ten within 7%, soft ones worst, but no intensity was compared with a measurement; none of those tests was on a magnet."}, "notes": ["In our tests HSE06's electronic permittivity was 5% below the measured one in MnO, and 7 to 25% below PBEsol+U's in four oxides.", "By symmetry, the optical modes are A1g + Eg + 2T2g, seen in Raman spectra alone; 4T1u, seen in infrared spectra alone; and T1g + T2u, seen in neither.", "Only a few kinds of bond are examined in naming a mode's motion, so it may also stretch others.", "The magnetic order has less symmetry than the atoms, and the modes are averaged over its domains, so any splitting that it causes is left out.", "The lines are at their harmonic, transverse frequencies, and a negative one is imaginary. Stability away from Γ wasn't calculated. Intensities are areas, averaged over directions and for a mole of the formula as it's written. A relative one has the largest as 100, and is null where symmetry forbids the line. Only the main shares of the kinetic energy are given.", "The values leave out spin–orbit coupling.", "The remaining notes are on the crystal's structure and ground state.", "r²SCAN binds trivalent Yb too weakly, by about 0.6 eV for each Yb atom beyond its usual error, and divalent YbCl₂ by 0.4, in our tests against measurement. It also puts Yb's filled 4f levels too high, which narrows the gap of a compound of divalent Yb or closes it.", "Beside the open 4f shell of trivalent Ce, Eu or Yb, the gap in r²SCAN usually opens at the 4f levels, and was 4 to 8 times too narrow in our tests on five oxides.", "With spin–orbit coupling a gap in r²SCAN is usually too narrow, so it needn't be nearer the real one than the gap without.", "r²SCAN can choose the wrong magnetic order, or give one to a crystal that really has none."], "caution": "Some of these results are doubtful; see the notes after them.", "values": {"infrared_active_lines": 4, "strongest_line_cm-1": null, "as_calculated_for_the_unstable_structure": {"strongest_line_cm-1": 518, "its_intensity_km_per_mol": 4888, "total_intensity_km_per_mol": 13091, "highest_polar_longitudinal_frequency_cm-1": 715, "lines": [{"frequency_cm-1": -44, "symmetry": "T1g", "relative_intensity": null, "raman_active": false, "kinetic_energy": "O 100%"}, {"frequency_cm-1": 99, "symmetry": "T2g", "relative_intensity": null, "raman_active": true, "kinetic_energy": "Ba 99%"}, {"frequency_cm-1": 100, "symmetry": "T1u", "relative_intensity": 36, "raman_active": false, "kinetic_energy": "Ba 53%, O 28%"}, {"frequency_cm-1": 169, "symmetry": "T1u", "relative_intensity": 82, "raman_active": false, "kinetic_energy": "Yb 52%, O 45%"}, {"frequency_cm-1": 195, "symmetry": "T2u", "relative_intensity": null, "raman_active": false, "kinetic_energy": "O 100%"}, {"frequency_cm-1": 290, "symmetry": "T1u", "relative_intensity": 50, "raman_active": false, "kinetic_energy": "Nb 76%"}, {"frequency_cm-1": 379, "symmetry": "T2g", "relative_intensity": null, "raman_active": true, "kinetic_energy": "O 99%"}, {"frequency_cm-1": 518, "symmetry": "T1u", "relative_intensity": 100, "raman_active": false, "kinetic_energy": "O 98%", "motion": "stretches Nb–O"}, {"frequency_cm-1": 538, "symmetry": "Eg", "relative_intensity": null, "raman_active": true, "kinetic_energy": "O 100%", "motion": "stretches Nb–O"}, {"frequency_cm-1": 801, "symmetry": "A1g", "relative_intensity": null, "raman_active": true, "kinetic_energy": "O 100%", "motion": "stretches Nb–O"}]}}, "structure": {"cell": {"a": 8.4}, "sites": [["Ba", "8c", 0.25, 0.25, 0.25], ["Yb", "4a", 0, 0, 0], ["Nb", "4b", 0.5, 0.5, 0.5], ["O", "24e", 0.2624, 0, 0]], "relaxed_in": "r²SCAN", "starting_structure": "a calculated one from the Materials Project"}, "ground_state": {"method": "r²SCAN", "program": "dft", "energy_above_hull_meV_per_atom": 0, "magnetic_order": "ferromagnetic", "kind_of_order_is_decided_in_this_method": false}, "notes_on_the_results": {"notes": ["The second strongest line, at 169 cm⁻¹, is 82% as strong as the strongest, so a small error could make them change places. No line or strength counts as a value, since the structure is unstable.", "The Born charges, as means over directions and each element's atoms, are 2.74 for Ba, 4.67 for Yb, 7.02 for Nb and −2.86 for O. A line's dipole needn't follow from the mean Born charges, since their principal values run from −4.71 to −1.94 for O. A flat surface's strongest phonon polariton, at which the permittivity is −1, lies at 673 cm⁻¹.", "An imaginary frequency means that in r²SCAN the crystal would distort along that vibration. Moving the atoms along the vibration at 44i cm⁻¹ would lower the space group to I4/m, R-3 or C2/m, or further, depending on how its components are combined.", "The remaining notes are on the crystal's structure and ground state.", "A distortion to a lower symmetry strains the crystal by up to 0.2%, which is averaged out in the structure that is given."]}, "run_times": {"this_property": ["r²SCAN finite-difference Γ-point phonons with their ground state (10 atoms, 196 k-points, spin-polarised): 3.3 min on 16 vCPUs (AMD EPYC).", "r²SCAN single point with Berry-phase polarisation (10 atoms, 7×7×7 k-mesh, spin-polarised): 91 s on 4 vCPUs (AMD EPYC).", "r²SCAN single point with Berry-phase polarisation, 8 runs (10 atoms, 7×7×7 k-mesh, spin-polarised): 91 s to 4.0 min each on 16 vCPUs (AMD EPYC), summing to 18 min.", "HSE06 single point (10 atoms, 4×4×4 k-mesh, spin-polarised): 75 s on 16 vCPUs (AMD EPYC).", "HSE06 DFPT permittivity and Born charges with their ground state (10 atoms, 4×4×4 k-mesh, spin-polarised): 5.2 min on 32 vCPUs (AMD EPYC).", "Together these used 8.8 vCPU-hours."]}}